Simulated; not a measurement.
{"formula": "Ni8Ge2B3", "space_group": "Pmmn", "property": "relaxed structure and formation energy", "method": {"name": "r²SCAN", "program": "dft", "known_error": "On alloys and other crystals with few anions or none in our tests, it missed measured formation enthalpies by 0.05 eV per atom and volumes by 1.5% on average. Its competing phases and elements may have used one too. Put on one zero, their energies agreed within 0.13 meV per atom in nine of ten, but about one magnetic run in fifty ended in another state."}, "notes": ["The hull is built from a list of measured and predicted phases of these elements, in the same method. Most of those were relaxed by a learned potential and then loosely by DFT, which in a few left the potential's cell as it was.", "In our tests the cohesive energies of 22 transition metals missed by 0.4 eV per atom on average, and a compound carries its elements' errors in proportion.", "The states at the Fermi level are averaged over about 0.1 eV.", "A label such as Ni1 counts that element's sites, in the structure's order.", "The formation energy is relative to ferromagnetic fcc Ni, diamond Ge and α-rhombohedral B.", "Our list of phases has no other structure of this formula, so none was compared."], "structure": {"origin_choice": 2, "cell": {"a": 2.929, "b": 14.52, "c": 6.017}, "sites": [["Ni", "2a", 0.25, 0.25, 0.0754], ["Ni", "2b", 0.25, 0.75, 0.2979], ["Ni", "4e", 0.25, 0.0235, 0.2006], ["Ni", "4e", 0.25, 0.1049, 0.6334], ["Ni", "4e", 0.25, 0.6634, 0.6594], ["Ge", "4e", 0.25, 0.6256, 0.0378], ["B", "2a", 0.25, 0.25, 0.4568], ["B", "4e", 0.25, 0.5327, 0.5402]], "relaxed_in": "r²SCAN", "before_relaxation": {"source": "a measured one from the Crystallography Open Database", "space_group": "Pmmn", "origin_choice": 2, "cell": {"a": 2.96, "b": 14.74, "c": 6.112}, "sites": [["Ni", "2a", 0.25, 0.25, 0.074], ["Ni", "2b", 0.25, 0.75, 0.296], ["Ni", "4e", 0.25, 0.0225, 0.198], ["Ni", "4e", 0.25, 0.1053, 0.638], ["Ni", "4e", 0.25, 0.6631, 0.658], ["Ge", "4e", 0.25, 0.625, 0.036], ["B", "2a", 0.25, 0.25, 0.437], ["B", "4e", 0.25, 0.525, 0.521]]}}, "values": {"formation_energy_eV_per_atom": -0.302, "energy_above_hull_meV_per_atom": 0, "cohesive_energy_eV_per_atom": 5.19, "band_gap_eV": 0.0, "states_at_fermi_level_per_eV_per_atom": 0.24, "unenhanced_sommerfeld_coefficient_mJ_per_K2_per_mol_of_atoms": 0.56, "density_g_per_cm3": 8.4, "volume_Å3_per_atom": 9.84, "magnetic_order": "none", "dimensions_of_bonding": 3, "is_polar": false, "nearest_neighbours_Å": {"B–B": 1.81, "Ni–B": 2.03, "Ni–Ge": 2.34}, "neighbours": {"Ni1": "1 B at 2.29 Å, 4 Ge at 2.42 Å and 6 Ni (4 at 2.50 and 2 at 2.68 Å)", "Ni2": "2 B at 2.08 Å (90° apart), 2 Ge at 2.39 Å and 8 Ni (2 at 2.51, 4 at 2.60 and 2 at 2.68 Å)", "Ni3": "3 B (2 at 2.14 and 1 at 2.20 Å), 3 Ge (1 at 2.38 and 2 at 2.53 Å) and 4 Ni (2 at 2.57 and 2 at 2.64 Å)", "Ni4": "4 B (3 at 2.08 and 1 at 2.36 Å), 6 Ni (2 at 2.44, 2 at 2.57 and 2 at 2.60 Å) and 2 Ge at 2.48 Å", "Ni5": "3 B (1 at 2.03 and 2 at 2.05 Å), 1 Ge at 2.34 Å and 8 Ni at 2.44 to 2.64 Å", "Ge": "9 Ni at 2.34 to 2.53 Å", "B1": "9 Ni at 2.05 to 2.36 Å", "B2": "2 B at 1.81 Å (108° apart) and 7 Ni at 2.03 to 2.20 Å"}, "shortest_distances_of_other_pairs_Å": {"Ge–Ge": 2.93}, "lowest_mixture_of_other_formulas": [{"formula": "Ni2B", "space_group": "I4/mcm", "share_of_atoms": 0.692, "formation_energy_eV_per_atom": -0.288, "structure_is_from": "the Materials Project"}, {"formula": "NiGe", "space_group": "Pnma", "share_of_atoms": 0.308, "formation_energy_eV_per_atom": -0.263, "structure_is_from": "the Materials Project"}], "energy_above_that_mixture_meV_per_atom": -22}, "measured": ["Measured at an unlisted temperature: a = 2.960 Å, b = 14.740 Å and c = 6.112 Å (Dopovidi Akademii Nauk Ukrains'koi RSR, Seriya B: Geologichni, Khimichni ta Biologichni Nauki, page 36, 1984; COD 1510916). The relaxed volume is 4.0% smaller. In the measured cell, the relaxed fractional coordinates put every atom within 0.17 Å of its measured place. One B atom's 2 nearest B in the measured crystal lie at a mean of 1.67 Å, and in the relaxed one the same atoms lie at a mean of 1.81 Å. One Ni atom's 2 nearest B in the measured crystal lie at a mean of 2.20 Å, and in the relaxed one the same atoms lie at a mean of 2.08 Å. Either the calculation or the measurement may be at fault, since published coordinates are often much less sure than the cell.", "Measured: volume 10.26 Å³/atom (diffraction)."], "notes_on_the_results": {"notes": ["DFT reaches this structure both by itself and after a learned potential has taken the relaxation's first steps. No distortion of lower symmetry was looked for, except any that an order of spins or orbitals brings, so the crystal may be unstable against one.", "The relaxed crystal is itself among the listed phases, one from the Materials Project, and the Materials Project or the COD lists a sample in its space group.", "No lower state came from starting with parallel spins."]}, "run_times": {"relaxation_and_ground_state": ["The learned potential PET-OMat, first guess at the structure, which DFT may not use (26 atoms): 8 s on 4 vCPUs (Intel Xeon).", "r²SCAN single point, 3 runs (26 atoms): from 27 s (120 k-points, light settings) to 43 s (36 k-points, spin-polarised) on 4 vCPUs (AMD EPYC), summing to 99 s.", "r²SCAN single point, 3 runs (26 atoms): from 19 s to 21 s (both of those: 120 k-points, spin-polarised, light settings) on 16 vCPUs (AMD EPYC), summing to 60 s.", "r²SCAN relaxation, 2 runs (26 atoms): 19 s (64 k-points, 6 steps) and 25 s (160 k-points, 7 steps) on 16 vCPUs (AMD EPYC).", "r²SCAN single point with band energies (26 atoms, 180 k-points, bands at 192 k-points): 34 s on 16 vCPUs (AMD EPYC).", "Together these used 44 vCPU-minutes."]}}